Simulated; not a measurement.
{"formula": "ZnSnAs2", "space_group": "I-42d", "property": "the elastic constants, and the bulk, shear and Young's moduli, in HSE06+D3", "method": {"name": "small strains in HSE06, starting from the crystal as relaxed in HSE06+D3", "program": "dft", "run_in": "HSE06+D3", "as_run": ["The DFT code strained the relaxed crystal in HSE06+D3. Its stresses are corrected for a coarse k-mesh by runs of r²SCAN+rVV10."], "in_general": "The crystal is relaxed in HSE06, with D3 dispersion if its ground state is in HSE06+D3 or has layers, chains or molecules, and strained slightly along each independent direction, in its magnetic order. Each cell's atoms are relaxed on a coarse k-mesh, and r²SCAN's change of stress on a fine one corrects for that, except in magnetic, correlated or nearly gapless insulators. The moduli are Hill's means at 0 K. The DFT code relaxes the crystal and each strained cell's atoms, and gives the stresses. Our own scripts combine them and fit the constants."}, "notes": ["The DFT code strained the relaxed crystal in HSE06+D3. Its stresses are corrected for a coarse k-mesh by runs of r²SCAN+rVV10."], "structure": {"cell": {"a": 5.799, "c": 11.621}, "sites": [["Zn", "4a", 0, 0, 0], ["Sn", "4b", 0, 0, 0.5], ["As", "8d", 0.2287, 0.25, 0.125]], "relaxed_in": "HSE06+D3", "starting_structure": "a measured one from the Crystallography Open Database"}, "values": {"bulk_modulus_in_HSE06+D3_in_GPa": 69, "shear_modulus_in_HSE06+D3_in_GPa": 37, "Young's_modulus_in_HSE06+D3_in_GPa": 93}, "notes_on_the_results": {"notes": ["Elastic constants in GPa (atoms relaxed under strains of about 1%, x along a and y in the plane of a and b): C₁₁ = 99.7, C₁₂ = 52.9, C₁₃ = 52.7, C₃₃ = 103, C₄₄ = 48.9, C₆₆ = 48.8.", "A polycrystal, by Hill's mean: bulk modulus 68.7 GPa, shear modulus 36.7 GPa, Young's modulus 93.5 GPa, Poisson's ratio 0.27.", "Held at the hybrid's lattice and not its own, and with its atoms relaxed, r²SCAN+rVV10 gives a bulk modulus of 71.7 GPa and a shear modulus of 36.2 GPa."]}, "run_times": {"this_calculation": ["r²SCAN+rVV10 relaxation in a fixed cell for the elastic constants, 5 runs (8 atoms, 245 k-points): from 22 s (3 steps) to 2.4 min (6 steps) on 16 vCPUs (Intel Xeon), summing to 7.8 min.", "HSE06+D3 relaxation in a fixed cell for the elastic constants, 4 runs (8 atoms, 75 k-points, 3 steps): 2.8 to 10 min each on 16 vCPUs, summing to 27 min.", "r²SCAN+rVV10 single point for the elastic constants, 8 runs (8 atoms): from 15 s (75 k-points) to 35 s (245 k-points) on 4 vCPUs (Intel Xeon), summing to 3.0 min.", "Together these used 9.5 vCPU-hours."]}}